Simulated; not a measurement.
{"formula": "CePuH2I4", "space_group": "P-6m2", "property": "band gap", "method": {"name": "HSE06, without phonons or spin–orbit coupling", "program": "dft", "known_error": "We have no test on such magnets, and in our tests on four magnetic dioxides of actinides HSE06 missed the measured gap by 0.3 eV on average."}, "notes": ["Whether the gap is direct is judged in the zone of the magnetic cell, which is twice as large as the crystal's primitive cell and folds its bands.", "Spin–orbit coupling, which is left out, splits the 5f bands of plutonium, and may change this gap markedly.", "HSE06 with spin–orbit coupling isn't set up here for magnets.", "The remaining notes are on the crystal's structure and ground state.", "r²SCAN leaves the 4f electron of trivalent Ce at the Fermi level, which can make an insulator a metal. A partly filled 4f shell has several states in r²SCAN, and a calculation can end in one that is up to 0.1 eV per atom above the lowest.", "A partly filled 5f shell has several states in r²SCAN, and a calculation can end in one that is up to 0.1 eV per atom above the lowest, with another gap and another ranking of the magnetic orders.", "r²SCAN puts the filled 5f levels of plutonium too high and the empty ones too low, so the real gap may be much wider than r²SCAN's, as it was by 1.5 to 2 eV in our tests of three dioxides. Spin–orbit coupling, which is left out, splits the 5f bands of plutonium, and may change the band gap markedly.", "r²SCAN+rVV10 can choose the wrong magnetic order, or give one to a crystal that really has none."], "caution": "The crystal's structure or ground state is in some doubt; see the notes after the results.", "structure": {"cell": {"a": 4.116, "c": 15.482}, "sites": [["Ce", "1a", 0, 0, 0], ["Pu", "1b", 0, 0, 0.5], ["H", "1c", "1/3", "2/3", 0], ["H", "1f", "2/3", "1/3", 0.5], ["I", "2h", "1/3", "2/3", 0.3622], ["I", "2i", "2/3", "1/3", 0.1409]], "relaxed_in": "r²SCAN+rVV10", "starting_structure": "a calculated one from the Open Quantum Materials Database"}, "values": {"band_gap_eV": 2.87, "gap_type": "indirect", "least_direct_gap_eV": 3.06, "band_gap_with_spin_orbit_eV": null}, "ground_state": {"method": "r²SCAN+rVV10", "program": "dft", "energy_above_hull_meV_per_atom": 2, "band_gap_eV": 0.27, "magnetic_order": "antiferromagnetic", "kind_of_order_is_decided_in_this_method": false}, "notes_on_the_results": {"notes": ["The remaining notes are on the crystal's structure and ground state.", "The ground state's moments on plutonium are the spins alone, without the orbital moments that spin–orbit coupling brings. The real moments on plutonium, and their order, may be quite different, or they may vanish.", "The magnetic order is undecided, since the states that were compared may fill their orbitals differently.", "In its magnetic order, a distortion shifts atoms by up to 0.01 Å, which is averaged out in the structure that is given."]}, "run_times": {"this_property": ["HSE06 single point with band energies, with its SCF unconverged, 2 runs (16 atoms, 15 k-points, bands at 5 k-points, spin-polarised): 97 s to 3.1 min each on 16 vCPUs (Intel Xeon).", "PBEsol+U single point, 2 runs (16 atoms, 10 k-points, spin-polarised): 54 s to 3.2 min each on 4 vCPUs (Intel Xeon).", "PBEsol+U search for the lowest filling of the orbitals (16 atoms, 10 k-points, spin-polarised, light settings): 11 min on 4 vCPUs (Intel Xeon).", "HSE06 single point with band energies (16 atoms, 15 k-points, bands at 5 k-points, spin-polarised): 74 min on 16 vCPUs (Intel Xeon).", "Together these used 22 vCPU-hours."]}}